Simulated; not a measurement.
{"formula": "NaMnAs", "space_group": "P4/nmm", "property": "orbital make-up of the electronic states", "method": {"name": "r²SCAN, with Löwdin's projections of the states", "program": "our DFT code", "known_error": "In our tests on 61 crystals, our DFT code and VASP agreed within 0.05 eV on a centre and 1 point on a share nine times in ten, but another choice of orbitals often changes a share by 10 to 60% of itself, and typically moves a centre by 0.1 eV, or by 0.3 for an early metal's d and 0.7 for a metal's p."}, "notes": ["Our DFT code projects the states on free atoms' orbitals, made orthogonal by Löwdin's method, and our own script averages over energy, so counts and shares are approximate.", "A shell's centre is the mean energy of the middle 80% of its filled states, over all its element's atoms, and its marks are the means around their 10% and 90% points. Its count includes its share of the bonds, so a formally empty shell has one too.", "Energies are from the valence-band top, and states are counted down to −12 eV, or −17 for As 4s and As 4p. A shell may have gaps between its marks, so its centre is a mean and needn't be a level. Weight in a distant band can pull a mark far out, and the centre too.", "The shares of the highest filled and the lowest empty state are means over any states that are degenerate with them. Those within 0.3 eV can differ, since a flatter band nearby can outweigh that state.", "The rest of the states lies in shells that aren't named, such as most elements' outer s, or in no orbital, as between the atoms. Most metals' empty p shells aren't projected on, so their neighbours' counts and shares take in part of that weight.", "The remaining notes are on the crystal's structure and ground state.", "r²SCAN can choose the wrong magnetic order, or give one to a crystal that really has none."], "caution": "The crystal's structure or ground state is in some doubt; see the notes after the results.", "structure": {"origin_choice": 2, "cell": {"a": 4.178, "c": 7.042}, "sites": [["Na", "2c", 0.25, 0.25, 0.3561], ["Mn", "2a", 0.75, 0.25, 0], ["As", "2c", 0.25, 0.25, 0.7877]], "relaxed_in": "r²SCAN", "starting_structure": "a measured one from the Crystallography Open Database"}, "values": {"filled_shells": {"Mn 3d": {"electrons_per_atom": 5.5, "centre_eV": -2.99, "lower_mark_eV": -4.2, "upper_mark_eV": -1.1}, "As 4s": {"electrons_per_atom": 1.7, "centre_eV": -10.73, "lower_mark_eV": -11.3, "upper_mark_eV": -7.6}, "As 4p": {"electrons_per_atom": 4.5, "centre_eV": -2.55, "lower_mark_eV": -4.5, "upper_mark_eV": -0.8}}, "shares_within_0.3_eV_of_the_valence_band_top_percent": {"As 4p": 53, "Mn 3d": 43, "the rest": 4}, "shares_within_0.3_eV_of_the_conduction_band_bottom_percent": {"Mn 3d": 71, "As 4p": 4, "the rest": 25}, "shares_of_the_highest_filled_state_percent": {"As 4p": 53, "Mn 3d": 44, "the rest": 3}, "shares_of_the_lowest_empty_state_percent": {"Mn 3d": 67, "As 4p": 1, "the rest": 32}}, "ground_state": {"method": "r²SCAN", "program": "our DFT code", "energy_above_hull_meV_per_atom": 0, "magnetic_order": "antiferromagnetic"}, "notes_on_the_results": {"notes": ["The remaining notes are on the crystal's structure and ground state.", "Without a U, the gap in r²SCAN of a compound with moments on an open d shell can be several times too narrow."]}, "run_times": {"this_property": ["Our DFT code, r²SCAN single point with density of states (6 atoms, 196 k-points, 1,352-point k-mesh for the density of states, spin-polarised): 17 s on 16 vCPUs (AMD EPYC)."]}}